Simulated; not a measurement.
{"formula": "YbP", "space_group": "Fm-3m", "property": "relaxed structure and ground state", "method": {"name": "vdW-DF-cx", "program": "VASP 6.6.1", "in_general": "The crystal is relaxed with density functional theory in VASP, a plane-wave PAW code, using vdW-DF-cx, a nonlocal van der Waals functional, with spin. DFT starts from a learned potential's guess (PET-MAD or PET-OMat) where that lies near the starting structure, and from the starting structure too where the guess goes far. A few collinear magnetic orders are tried wherever a moment survives, and the relaxation keeps the starting symmetry unless such an order lowers it. All this is at 0 K, for perfectly ordered crystals, without zero-point energy, spin–orbit coupling or a Hubbard U. VASP gives the energies, forces and stresses, and our own optimiser moves the atoms and the cell, with the stress corrected for the finite cutoff."}, "notes": ["Yb's 4f electrons are in the valence. Functionals often place such levels poorly, and we haven't tested vdW-DF-cx on them."], "values": {"volume_Å3_per_atom": 21.29, "density_g_per_cm3": 7.96, "formation_energy_eV_per_atom": -1.276, "band_gap_eV": 0.0, "magnetic_order": "none"}, "structure": {"cell": {"a": 5.543}, "sites": [["Yb", "4a", 0, 0, 0], ["P", "4b", 0.5, 0.5, 0.5]], "relaxed_in": "vdW-DF-cx", "starting_structure": "a calculated one from the Materials Project", "before_relaxation": {"space_group": "Fm-3m", "cell": {"a": 5.8}, "sites": [["Yb", "4a", 0, 0, 0], ["P", "4b", 0.5, 0.5, 0.5]]}}, "notes_on_the_results": {"notes": ["Relaxed YbP: space group Fm-3m, 2 atoms in the primitive cell, 21.29 Å³ per atom, 7.96 g/cm³", "Neighbours: Yb has 6 P at 2.77 Å [YbP₆ octahedron]. P has 6 Yb at 2.77 Å. The shortest Yb–Yb distance is 3.92 Å.", "Formation energy: −1.276 eV per atom, from fcc Yb (space group Fm-3m) and black P (space group Cmce; measured enthalpies usually start from red P or else from white P, which lies higher).", "Magnetism: no moments. No lower state came from starting with parallel spins.", "Band gap (vdW-DF-cx): none, so it is a metal. The density of states at the Fermi level, averaged over about 0.1 eV, is 1.53 per eV per atom."]}, "run_times": {"this_calculation": ["VASP, vdW-DF-cx single point, 3 runs (2 atoms, light settings): from 12 s (1,024 k-points) to 47 s (1,024 k-points, spin-polarised) on 16 vCPUs, summing to 81 s.", "The learned potential PET-OMat, finite-difference Hessian to precondition DFT's relaxation, 2 runs (2 atoms): 9 to 11 s each on 4 vCPUs (AMD EPYC).", "VASP, vdW-DF-cx relaxation, 2 runs (2 atoms): 91 s (14×14×14 k-mesh, 3 steps) and 1.9 min (1,024 k-points, 5 steps) on 16 vCPUs (Intel Xeon).", "VASP, vdW-DF-cx single point with band energies (2 atoms, 1,024 k-points, bands at 108 k-points): 33 s on 16 vCPUs (AMD EPYC).", "Together these used 87 vCPU-minutes."]}}